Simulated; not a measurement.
{"formula": "PbHg2O4", "space_group": "C2/m", "property": "effective masses", "method": {"name": "r²SCAN without spin–orbit coupling or phonons, as the bare bands' conductivity masses, averaged over each edge's carriers at 300 K", "program": "The DFT code and BoltzTraP2 26.3.1"}, "notes": ["A carrier's mass is the harmonic mean over directions.", "The distance to the next band is the least at one k-point, among the states within 0.1 eV of the edge.", "Coordinates of k are in the reciprocal axes of the conventional cell."], "caution": "Some of these results are doubtful; see the notes after them.", "structure": {"cell": {"a": 12.587, "b": 3.497, "c": 5.396, "beta": 112.52}, "sites": [["Pb", "2a", 0, 0, 0], ["Hg", "4i", 0.3067, 0, 0.2897], ["O", "4i", 0.1546, 0, 0.3459], ["O", "4i", 0.4436, 0, 0.179]], "relaxed_in": "r²SCAN", "starting_structure": "a calculated one from the Alexandria database"}, "values": {"electron_mass_mₑ": 0.32, "electron_masses_by_direction_mₑ": {"at 23° from c": 0.24, "at 20° from [101]": 0.33, "along b": 0.48}, "electron_density_of_states_mass_mₑ": 0.33, "effective_density_of_conduction_states_at_300_K_per_cm3": 4.9e+18, "conduction_bottom_at": "Γ", "distance_to_the_next_conduction_band_eV": 4.09, "hole_mass_mₑ": 1.9, "hole_masses_by_direction_mₑ": {"at 20° from [10−1]": 1.1, "along b": 2.0, "at 26° from [101]": 4.0}, "hole_density_of_states_mass_mₑ": 3.8, "effective_density_of_valence_states_at_300_K_per_cm3": 1.9e+20, "valence_top_at": "near k = (0, 0.31, 0.5)", "distance_to_the_next_valence_band_eV": 0.24}, "ground_state": {"method": "r²SCAN", "program": "dft", "energy_above_hull_meV_per_atom": 27, "magnetic_order": "none"}, "notes_on_the_results": {"notes": ["HSE06 puts the valence top near k = (1, 0.25, 0), so the holes' masses may differ from these.", "The gap of these bands, 0.30 eV, is well under HSE06's with spin–orbit coupling, 0.95, so a light band's mass is probably too light.", "The remaining notes are on the crystal's structure and ground state.", "Learned potentials relaxed some other structures of this formula and put them higher, and DFT didn't calculate them, so one may still be lower.", "In r²SCAN, a gap as narrow as this crystal's is often half the real one, or less."], "on_the_method": {"known_error": "These bands' gap is far from HSE06's, which our tests don't cover, and a light band's mass can then be off by a factor of two or more."}}, "run_times": {"this_property": ["r²SCAN single point with band energies (7 atoms, 192 k-points, bands at 137 k-points): 13 s on 4 vCPUs (Intel Xeon).", "r²SCAN single point with band energies, 4 runs (7 atoms, 192 k-points): from 6 s (bands at 270 k-points) to 9 s (bands at 320 k-points) on 16 vCPUs, summing to 31 s.", "BoltzTraP2, band interpolation and Boltzmann transport (7 atoms, 4 bands, 668 irreducible k-points): 11 s on 4 vCPUs (Intel Xeon).", "Together these used 9.9 vCPU-minutes."]}}